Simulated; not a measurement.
{"formula": "Sb2Te3", "space_group": "R-3m", "property": "quasiparticle band gap", "method": {"name": "G₀W₀ from HSE06, without phonons or spin–orbit coupling", "program": "dft", "known_error": "In our tests on six crystals whose gaps in r²SCAN are too narrow to start from, G₀W₀ from HSE06 without spin–orbit coupling was 0.1 to 0.5 eV wider than the measured gap."}, "notes": ["Spin–orbit coupling on Sb and Te can narrow the gap by tenths of an eV or more where their p or d states form a band edge, above all a degenerate one.", "The DFT code gives the quasiparticle levels, and our own scripts extrapolate them in plane waves and k-points and interpolate them onto a denser mesh of k-points.", "The remaining notes are on the crystal's structure and ground state.", "The ground state's two gaps alone don't show whether spin–orbit coupling has inverted the bands."], "caution": "Some of these results are doubtful; see the notes after them.", "values": {"band_gap_eV": 0.5, "gap_type": "direct", "valence_top_at": "Γ", "conduction_bottom_at": "Γ", "least_direct_gap_eV": 0.5, "numerical_error_eV": 0.05, "quasiparticle_weight_at_valence_top": 0.77, "quasiparticle_weight_at_conduction_bottom": 0.78, "gap_between_the_same_states_in_HSE06_eV": 0.43, "gap_between_the_same_states_with_bare_exchange_eV": 3.5, "band_gap_with_spin_orbit_eV": null}, "measured": ["The measured band gap is 0.19 eV, at 4.2 K, by Landau-level spectroscopy, on a film, taken here to be of the form with space group R-3m (Mohelsky et al., arXiv:2312.07402, 2023).", "A measured gap includes the effects of vibrations and of spin–orbit coupling, which usually narrow it, and an optical one is lower again by the exciton's binding. Where the gap is indirect, a value that isn't said to be direct or indirect may be the lowest direct gap.", "Measured: band gap 0.26 eV (rhombohedral tetradymite-type, 4.2 K, tunnelling spectroscopy).", "Measured: band gap 0.28 eV."], "structure": {"cell": {"a": 4.284, "c": 31}, "sites": [["Sb", "6c", 0, 0, 0.3971], ["Te", "3a", 0, 0, 0], ["Te", "6c", 0, 0, 0.2148]], "relaxed_in": "r²SCAN+rVV10", "starting_structure": "a measured one from the Crystallography Open Database"}, "ground_state": {"method": "r²SCAN+rVV10", "program": "dft", "energy_above_hull_meV_per_atom": 0, "band_gap_eV": 0.29, "band_gap_with_spin_orbit_eV": 0.09, "magnetic_order": "none"}, "notes_on_the_results": {"notes": ["On 100 k-points, with the screening and the empty bands cut off at 100 eV, G₀W₀'s gap is an unconverged 0.41 eV. Extrapolating the mesh, from 50 and 100 points, changes that by 0.00 eV. Extrapolating the basis, by runs with harder PAW files and cutoffs of up to 260 eV on a coarser mesh, and by a remainder that is fitted to higher cutoffs in small cells, changes it by +0.09 eV. The numerical error is about ±0.05 eV, mostly from the basis.", "The gap with spin–orbit coupling isn't given as a value. The coupling leaves r²SCAN with a least direct gap of 0.11 eV, too narrow to rule out an inversion of the bands. Adding its shifts all the same would leave 0.29 eV, which may be far out. If the bands are inverted, the shifts go to the wrong states, and that figure is too wide by about twice r²SCAN's inverted gap.", "The remaining notes are on the crystal's structure and ground state.", "Learned potentials relaxed some other structures of this formula and put them higher, and DFT didn't calculate them, so one may still be lower."]}, "run_times": {"this_property": ["G₀W₀@HSE06 quasiparticle energies with their ground state, 5 runs (5 atoms): from 49 s (4 k-points, 446 bands, 105 eV screening cutoff) to 7.2 min (100 k-points, 412 bands, 100 eV screening cutoff) on 16 vCPUs (Intel Xeon), summing to 23 min.", "G₀W₀@HSE06 quasiparticle energies with their ground state (5 atoms, 4 k-points, 412 bands, 100 eV screening cutoff): 56 s on 4 vCPUs (Intel Xeon).", "r²SCAN+rVV10 single point with band energies, 2 runs (5 atoms, 169 k-points): 6 s (bands at 2 k-points) and 8 s (bands at 16 k-points) on 4 vCPUs (Intel Xeon).", "r²SCAN single point, 2 runs (5 atoms): 2 s (64 k-points) and 6 s (338 k-points) on 4 vCPUs (Intel Xeon).", "r²SCAN single point with band energies, 6 runs (5 atoms): from 4 s (169 k-points, bands at 2 k-points) to 12 s (169 k-points, bands at 88 k-points) on 4 vCPUs (Intel Xeon), summing to 39 s.", "r²SCAN+SOC single point with band energies (5 atoms, 100 k-points, with a search for the band edges): 53 s on 16 vCPUs (Intel Xeon).", "r²SCAN+SOC single point with band energies (5 atoms, 100 k-points, bands at 9 k-points): 23 s on 4 vCPUs (Intel Xeon).", "Together these used 6.5 vCPU-hours."]}}